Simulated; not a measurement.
{"formula": "C7H5BrN2S", "space_group": "P-1", "property": "orbital make-up of the electronic states", "method": {"name": "r²SCAN+rVV10, with Löwdin's projections of the states", "program": "our DFT code", "known_error": "In our tests on 61 crystals, our DFT code and VASP agreed within 0.05 eV on a centre and 1 point on a share nine times in ten, but another choice of orbitals often changes a share by 10 to 60% of itself, and typically moves a centre by 0.1 eV, or by 0.3 for an early metal's d and 0.7 for a metal's p."}, "notes": ["Our DFT code projects the states on free atoms' orbitals, made orthogonal by Löwdin's method, and our own script averages over energy, so counts and shares are approximate.", "A shell's centre is the mean energy of the middle 80% of its filled states, over all its element's atoms, and its marks are the means around their 10% and 90% points. Its count includes its share of the bonds, so a formally empty shell has one too.", "Energies are from the valence-band top, and states are counted down to −12 eV. A shell may have gaps between its marks, so its centre is a mean and needn't be a level. Weight in a distant band can pull a mark far out, and the centre too.", "The shares of the highest filled and the lowest empty state are means over any states that are degenerate with them. Those within 0.3 eV can differ, since a flatter band nearby can outweigh that state.", "The rest of the states lies in shells that aren't named, such as most elements' outer s, or in no orbital, as between the atoms.", "These states are calculated without spin–orbit coupling, which would split Br 4p.", "The remaining notes are on the crystal's structure and ground state.", "In a crystal of molecules, the gap in r²SCAN+rVV10 was typically 35 to 45% narrower than by G₀W₀ in our tests."], "caution": "Some of these results are doubtful; see the notes after them.", "values": {"filled_shells": {"C 2p": {"electrons_per_atom": 2.7, "centre_eV": -4.79, "lower_mark_eV": -9.5, "upper_mark_eV": -0.4}, "H 1s": {"electrons_per_atom": 0.7, "centre_eV": -6.55, "lower_mark_eV": -9.7, "upper_mark_eV": -4.6}, "N 2p": {"electrons_per_atom": 3.4, "centre_eV": -4.59, "lower_mark_eV": -10.2, "upper_mark_eV": -1.2}, "S 3p": {"electrons_per_atom": 3.6, "centre_eV": -3.44, "lower_mark_eV": -6.8, "upper_mark_eV": -0.7}, "Br 4p": {"electrons_per_atom": 5.0, "centre_eV": -2.54, "lower_mark_eV": -5.8, "upper_mark_eV": -0.8}}, "shares_within_0.3_eV_of_the_valence_band_top_percent": {"C 2p": 77, "Br 4p": 12, "S 3p": 6, "N 2p": 4, "the rest": 1}, "shares_within_0.3_eV_of_the_conduction_band_bottom_percent": {"C 2p": 72, "S 3p": 17, "Br 4p": 1, "H 1s": 1, "N 2p": 1, "the rest": 9}, "shares_of_the_highest_filled_state_percent": {"C 2p": 69, "Br 4p": 18, "S 3p": 9, "N 2p": 4, "the rest": 1}, "shares_of_the_lowest_empty_state_percent": {"C 2p": 71, "S 3p": 17, "Br 4p": 1, "H 1s": 1, "N 2p": 1, "the rest": 10}}, "structure": {"cell": {"a": 6.904, "b": 6.922, "c": 8.781, "alpha": 94.34, "beta": 106.25, "gamma": 98.63}, "sites": [["C", "2i", 0.0741, 0.0451, 0.2754], ["C", "2i", 0.1389, 0.0056, 0.7413], ["C", "2i", 0.1355, 0.2947, 0.097], ["C", "2i", 0.1941, 0.192, 0.7086], ["C", "2i", 0.1769, 0.8947, 0.3223], ["C", "2i", 0.2741, 0.4654, 0.1211], ["C", "2i", 0.3254, 0.3568, 0.3492], ["H", "2i", 0.0185, 0.2166, -0.007], ["H", "2i", 0.2946, 0.5635, 0.0348], ["H", "2i", 0.344, 0.2706, 0.7132], ["H", "2i", 0.3373, 0.8913, 0.3393], ["H", "2i", 0.3833, 0.3379, 0.4738], ["N", "2i", 0.1697, 0.226, 0.2439], ["N", "2i", 0.3911, 0.5034, 0.2787], ["S", "2i", 0.0146, 0.6949, 0.3444], ["Br", "2i", 0.3246, 0.8314, 0.7971]], "relaxed_in": "r²SCAN+rVV10", "starting_structure": "a measured one from the Crystallography Open Database"}, "ground_state": {"method": "r²SCAN+rVV10", "program": "our DFT code", "energy_above_hull_meV_per_atom": 355, "magnetic_order": "none"}, "notes_on_the_results": {"notes": ["What a shell has below the lowest energy that is counted, as in the 2s bands of N, O and F, is left out, so its count can be short. That limit may run through a band here, so the marks and centres of N 2p may depend on it.", "The remaining notes are on the crystal's structure and ground state.", "Its volume ends 6% smaller than in the measured structure from which it began. The calculation leaves out thermal and zero-point expansion."]}, "run_times": {"this_property": ["Our DFT code, r²SCAN+rVV10 single point with density of states (32 atoms, 48 k-points, 504-point k-mesh for the density of states): 56 s on 16 vCPUs (AMD EPYC)."]}}